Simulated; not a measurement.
{"formula": "Li6FeCl8", "space_group": "I4/mmm", "property": "orbital make-up of the electronic states", "method": {"name": "r²SCAN+U (U = 2.5 eV on Fe), with Löwdin's projections of the states", "program": "our DFT code", "known_error": "In our tests on eleven compounds of Cr to Ni, VASP's U, which acts on other orbitals than our DFT code's, gave the d states 1 to 9 points more of the valence edge, in one made the lowest empty state another band's, and moved the d states' centre up by up to 0.4 eV and the anion's p down by up to 0.6 in the five where those were compared, while another choice of orbitals often changes a share by 10 to 60% of itself."}, "notes": ["Our DFT code projects the states on free atoms' orbitals, made orthogonal by Löwdin's method, and our own script averages over energy, so counts and shares are approximate.", "A shell's centre is the mean energy of the middle 80% of its filled states, over all its element's atoms, and its marks are the means around their 10% and 90% points. Its count includes its share of the bonds, so a formally empty shell has one too.", "Energies are from the valence-band top, and states are counted down to −12 eV, or −17 for Cl 3p. A shell may have gaps between its marks, so its centre is a mean and needn't be a level. Weight in a distant band can pull a mark far out, and the centre too.", "The U lowers the filled states of the shell that it acts on and raises the empty ones, so these figures depend on its size.", "The shares of the highest filled and the lowest empty state are means over any states that are degenerate with them. Those within 0.3 eV can differ, since a flatter band nearby can outweigh that state.", "The rest of the states lies in shells that aren't named, such as most elements' outer s, or in no orbital, as between the atoms. Most metals' empty p shells aren't projected on, so their neighbours' counts and shares take in part of that weight.", "The remaining notes are on the crystal's structure and ground state.", "In our tests on five chlorides and bromides, the gap in r²SCAN with a U was up to 1.5 eV too narrow.", "r²SCAN+U can choose the wrong magnetic order, or give one to a crystal that really has none.", "With a U, an order of the d orbitals can distort a crystal far more than it really does."], "caution": "The crystal's structure or ground state is in some doubt; see the notes after the results.", "values": {"filled_shells": {"Fe 3d": {"electrons_per_atom": 6.2, "centre_eV": -3.42, "lower_mark_eV": -5.1, "upper_mark_eV": -0.2}, "Cl 3p": {"electrons_per_atom": 5.7, "centre_eV": -2.63, "lower_mark_eV": -4.1, "upper_mark_eV": -1.5}}, "shares_within_0.3_eV_of_the_valence_band_top_percent": {"Fe 3d": 87, "Cl 3p": 12, "the rest": 1}, "shares_within_0.3_eV_of_the_conduction_band_bottom_percent": {"Fe 3d": 93, "Cl 3p": 4, "the rest": 3}, "shares_of_the_highest_filled_state_percent": {"Fe 3d": 87, "Cl 3p": 12, "the rest": 1}, "shares_of_the_lowest_empty_state_percent": {"Fe 3d": 92, "Cl 3p": 5, "the rest": 3}}, "structure": {"cell": {"a": 7.243, "c": 10.289}, "sites": [["Li", "4c", 0, 0.5, 0], ["Li", "8f", 0.25, 0.25, 0.25], ["Fe", "2a", 0, 0, 0], ["Cl", "4d", 0, 0.5, 0.25], ["Cl", "4e", 0, 0, 0.2433], ["Cl", "8h", 0.242, 0.242, 0]], "relaxed_in": "r²SCAN+U (U = 2.5 eV on Fe)", "starting_structure": "a calculated one from the Materials Project"}, "ground_state": {"method": "r²SCAN+U", "program": "our DFT code", "energy_above_hull_meV_per_atom": 2, "magnetic_order": "antiferromagnetic"}, "notes_on_the_results": {"notes": ["The remaining notes are on the crystal's structure and ground state.", "The crystal's structure is within 0.1 Å of space group Fm-3m.", "The crystal's relaxation began in space group Fm-3m with 15 atoms in the primitive cell, and didn't keep that symmetry.", "The spins lie 7.2 Å or more apart and hardly couple, so they would be paramagnetic at all but the lowest temperatures.", "The electrons with a U may settle in several states, and this is the lowest that a search found in this cell."]}, "run_times": {"this_property": ["Our DFT code, r²SCAN+U single point with density of states (30 atoms, 48 k-points, 384-point k-mesh for the density of states, spin-polarised): 2.3 min on 16 vCPUs (AMD EPYC)."]}}